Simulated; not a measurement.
{"material": "amorphous Si₇₇Mg₂₃ oxynitride with 32% N", "nominal_atomic_percent": {"Mg": 9.11, "N": 19.33, "O": 41.08, "Si": 30.48}, "how_its_cells_were_made": "The learned potential PET-MAD-S 1.6 cooled 6 melts of about 98 atoms (starting temperature 3600 to 4100 K) at 80 to 91 K/ps, with its pressure corrected to DFT's, to 45% of their starting temperature, and then to 300 K in a few ps. VASP, in r²SCAN+rVV10 without spin, then relaxed each glass's atoms and volume at 0 K. Springs kept the hot anions from pairing. So fast a quench leaves more disorder than a real glass has, and the composition may really crystallise or unmix.", "cell": "Number 2 of 6. One cell's values scatter about the glass's.", "atoms_in_the_cell": {"Mg": 9, "N": 18, "O": 40, "Si": 29}, "structure": {"method": "A learned potential's quench, last relaxed in r²SCAN+rVV10 by our DFT code.", "cubic_cell_side_angstrom": 10.648, "positions_angstrom": {"Mg": [[2.61, 6.5, 4.95], [3.82, 9.46, 4.35], [4.42, 1.62, 3.84], [6.52, 3.6, 1.47], [1.29, 0.93, 2.64], [9.51, 4.35, 1.49], [1.98, 3.69, 0.8], [2.48, 7.02, 7.83], [10.01, 4.32, 4.93]], "N": [[0.64, 1.32, 9.11], [7.39, 10.56, 0.68], [5.35, 9.6, 10.35], [4.46, 3.99, 8.42], [8.19, 2.56, 1.94], [0.37, 6.46, 8.95], [3.62, 7.66, 1.67], [5.74, 5.78, 9.67], [3.43, 7.73, 9.4], [6.3, 8.24, 2.36], [9.79, 3.72, 8.17], [0.18, 3.84, 10.45], [4.93, 3.31, 0.24], [8.34, 6.11, 8.84], [2.99, 5.37, 0.08], [3.07, 0.17, 5.62], [1.16, 7.23, 3.3], [2.39, 2.19, 3.99]], "O": [[9.69, 0.68, 2.27], [7.54, 10.05, 8.74], [8.46, 5.18, 6.2], [7.34, 7.73, 0.05], [1.32, 9.92, 7.57], [1.77, 4.21, 8.25], [9.8, 8.32, 9.96], [5.39, 5.7, 2.53], [10.05, 2.59, 4.12], [5.92, 1.43, 9.16], [8.94, 1.71, 10.21], [9.51, 0.31, 7.25], [9.1, 7.76, 2.72], [0.9, 1.62, 6.39], [1.84, 1.67, 0.89], [9.59, 5.33, 3.33], [3.48, 4.76, 4.02], [5.48, 0.02, 4.19], [7.73, 5.07, 0.71], [6.1, 6.14, 6.94], [6.13, 4.74, 4.84], [2.28, 9.75, 2.82], [7.19, 10.16, 6.24], [7.76, 1.38, 4.4], [1.32, 4.17, 2.47], [10.32, 6.28, 1.1], [3.22, 2.84, 6.41], [1.25, 4.64, 5.1], [1.52, 7.88, 0.62], [2.68, 8.2, 6.26], [4.29, 7.56, 4.15], [2.63, 10.18, 10.21], [9.03, 8.37, 7.39], [3.24, 5.62, 6.71], [3.26, 1.83, 9.27], [7.95, 9.57, 3.93], [7.33, 7.09, 4.66], [5.33, 3.11, 3.06], [3.97, 9.88, 7.97], [7.03, 3.95, 8.0]], "Si": [[2.78, 9.72, 6.84], [0.42, 0.62, 7.57], [7.01, 5.85, 5.61], [8.32, 9.89, 7.36], [4.91, 7.28, 2.69], [2.34, 1.67, 5.62], [6.57, 8.97, 0.81], [7.69, 8.09, 3.4], [7.02, 10.63, 4.7], [3.08, 4.15, 7.31], [3.87, 9.33, 9.5], [7.3, 6.17, 10.28], [10.15, 2.55, 9.54], [2.09, 8.22, 2.32], [2.0, 3.89, 3.87], [3.07, 7.03, 0.19], [4.72, 2.48, 9.45], [10.31, 6.65, 2.78], [8.55, 1.13, 1.06], [0.42, 4.68, 8.98], [8.46, 4.67, 7.84], [4.45, 4.78, 10.21], [9.43, 7.4, 8.63], [8.91, 1.86, 3.33], [5.82, 5.06, 8.13], [5.04, 4.56, 3.65], [2.07, 1.04, 10.07], [0.2, 7.23, 10.56], [6.53, 0.07, 9.79]]}}, "density": {"method": "The volume that VASP's r²SCAN+rVV10 gave after the learned potential's quench.", "known_error": "It was 4% from the measured density (root mean square) in 45 oxide glasses and dense films.", "g_per_cm3": 2.65}, "thermal_conductivity": {"method": "Calculated by the harmonic theory of Allen and Feldman, in r²SCAN+rVV10 without spin, by our plane-wave PAW DFT code. That relaxed the cell's atoms again at its volume, to 0.003 eV/Å, and found its force constants by perturbation theory, at 500 eV and Γ. They were interpolated to 4×4×4 wavevectors, with the long-ranged forces of the Born charges. A mode's diffusivity sums its couplings to the others by the heat flux, and we gave that sum's delta function a Gaussian's standard deviation of 1.6 meV, which is four spacings of the lower half of the modes. The modes have Bose–Einstein statistics, and the structure is frozen at every temperature. Anharmonicity, the long free paths of sound waves, any electrons' heat and a film's interfaces are left out.", "known_error": "It usually reads low, and it failed its check on films. For about 55 bulk oxide glasses at room temperature, it gave a median 0.8 of the measured value, and 0.65 to 1.1 for eight in ten. About a quarter of those were measured as diffusivities, which we multiplied by our own heat capacities. For 19 oxide and nitride films the median was 0.8 too, but that range was 0.5 to 1.6, and it predicted the changes between one laboratory's films no better than assuming none. In–Zn and In–Ga–Zn oxides read 0.45 to 0.75, and no oxide of Hf or Zr could be checked. Other temperatures are nearly unchecked, and the cold values can be much lower still, as Si₃N₄'s was at 100 K.", "at_300_k_w_per_m_k": 1.02, "along_x_y_and_z_at_300_k_w_per_m_k": [1.03, 1.09, 0.937], "by_temperature_w_per_m_k": {"100 K": 0.455, "150 K": 0.67, "200 K": 0.824, "250 K": 0.935, "300 K": 1.02, "400 K": 1.13, "500 K": 1.2, "600 K": 1.25}}, "dielectric_response": {"method": "Perturbation theory in r²SCAN+rVV10 by our DFT code, on a shifted 2×2×2 mesh, with the ions' part from the harmonic modes at Γ. One soft mode can dominate that part in a cell.", "known_error": "These weren't themselves checked against measurements. In 356 oxide cells both constants were a median 2% above those of a method in VASP, whose static constant erred by about 25% against measured oxides. That one was 1.6 to 1.8 times too high for five of nine films with much La or Zr, and only 0.4 to 0.6 of the four highest measured constants, those of Nb₂O₅, SrTa₂O₆, LaLuO₃ and a bismuth borate.", "electronic_dielectric_constant": 2.8, "static_dielectric_constant": 6.58, "mean_born_charges_e": {"Mg": 2.06, "N": -2.07, "O": -1.77, "Si": 3.09}}, "run_times": ["r²SCAN+rVV10 relaxation, perturbation theory with a field and Allen–Feldman sums in our DFT code (96 atoms): 459 s on 16 vCPUs (AMD EPYC)."]}